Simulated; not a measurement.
{"formula": "TaNbC2", "space_group": "R3m", "property": "optical response and colour of a metal", "method": {"name": "r²SCAN", "program": "dft", "known_error": "In our tests on 21 metals, its reflectance near 633 nm missed the measured one by 4 percentage points in the median, but by 19 to 28 in copper, TiN and AuAl₂, and in an earlier test by 38 in VN."}, "notes": ["The spectrum is that of independent particles, without local fields or spin–orbit coupling. The free electrons' damping isn't calculated, but taken as 0.1 eV. The transitions between bands are smeared by 0.1 eV, and their lifetimes, which would smooth peaks and dips, are left out.", "A reflectance is a flat surface's at normal incidence, and the colour is that of its mirror reflection in daylight. They and ε are means over polarisations. The film is free-standing and has that mean ε, and the sunlight is AM1.5G. The sphere is far smaller than the wavelength, and a value for a range is a mean over photon energy."], "caution": "Some of these results are doubtful; see the notes after them.", "structure": {"cell": {"a": 3.118, "c": 16.231}, "sites": [["Ta", "3a", 0, 0, 0], ["Nb", "3a", 0, 0, 0.1777], ["C", "3a", 0, 0, 0.4193], ["C", "3a", 0, 0, 0.5919]], "relaxed_in": "r²SCAN", "starting_structure": "a calculated one from the Alexandria database"}, "values": {"unscreened_plasma_energy_of_free_electrons_eV": null, "polarisation_of_plasmon_and_onset": "none, as they are those of the mean ε", "lowest_plasmon_eV": null, "interband_onset_eV": null, "reflectance_percent": {"450 nm": 51, "550 nm": 54, "633 nm": 57, "650 nm": 58}, "permittivity_at_633_nm": {"ε1": 9.6, "ε2": 33}, "interband_ε2": {"0.5 eV": 7.1, "0.75 eV": 8.7, "1 eV": 15, "1.25 eV": 24, "1.5 eV": 40, "2 eV": 32, "3 eV": 20, "5 eV": 11}, "colour_CIELAB": {"L*": 79, "a*": 2, "b*": 3, "C*": 4}, "sunlight_absorbed_by_an_opaque_piece_percent": 45, "daylight_through_a_10_nm_film_percent": 16, "width_of_hyperbolic_range_eV": 0.0, "absorption_of_a_small_sphere_in_water_um2_per_um3": {"400 to 700 nm": 9.6, "700 to 1350 nm": 2.0}, "mean_interband_ε2_from_800_to_2500_nm": 19}, "ground_state": {"method": "r²SCAN", "program": "dft", "energy_above_hull_meV_per_atom": 72, "magnetic_order": "none"}, "notes_on_the_results": {"notes": ["In this method it is a semimetal, whose few free carriers depend on how the Fermi level is smeared. Their plasma energy comes out about 1.5 eV (1.7 across c and 1.0 along c), which is too rough to count as a value, and the plasmon gets none either.", "Up to 8 eV, the mean ε₂ of the transitions between bands has a local peak of 40 at 1.5 eV. It is already over 1 at 0.3 eV, the lowest energy that is looked at, so no onset is given.", "At 633 nm, depending on the polarisation, it reflects 55% across c and 63% along c, a contrast of 9 points by the unrounded values.", "The absorption of a small sphere of it in water has no strong, clear peak between 0.5 and 5 eV, but rises to 38 μm² per μm³ by 5 eV. The sphere's plasmon needs ε₁ near −3.5 and a small ε₂.", "From 2.93 eV to 3.35 eV, ε₁ is negative for one polarisation and positive for another, and that is the widest of several such stretches. But to count as hyperbolic it has to be larger in size than ε₂ in both, and no such range is 0.05 eV wide. Within that stretch it comes nearest at 3.24 eV, where ε is 4.0 + 20i across c and −0.45 + 17i along c.", "The remaining notes are on the crystal's structure and ground state.", "The crystal lies 72 meV per atom above another structure of this formula, one from our own calculations in space group P6_3/mmc."]}, "run_times": {"this_property": ["r²SCAN single point with independent-particle optics (4 atoms, 1,372 k-points, 44 bands, k·p interpolation between the k-points): 38 s on 4 vCPUs (AMD EPYC)."]}}